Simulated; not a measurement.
{"formula": "Hf3TiZn12", "space_group": "P4/mmm", "property": "Bader charges", "method": {"name": "r²SCAN, with Bader's analysis of the density", "program": "our DFT code", "known_error": "In our tests on over 100 crystals, our DFT code's and VASP's mean charges of an element differed by 0.01 e in the median, and by about 0.3 e at most, in perchlorates, where our DFT code's match a calculation with all the electrons."}, "notes": ["Sites are numbered by element in the order of the structure's list, and are given only where an element's atoms differ by 0.05 e or more.", "A Bader charge is not an oxidation state: in a salt it's usually smaller, and in an alloy it also counts how the atoms share the space.", "Our own script averages the atoms' charges, and gives any maximum of the density on a bond between two like atoms of a non-metal or metalloid to those atoms.", "Electrons between the atoms, as in an electride, count as an atom's unless the density has a maximum there.", "The values leave out spin–orbit coupling."], "caution": "The crystal's structure or ground state is in some doubt; see the notes after the results.", "values": {"mean_charges_e": {"Hf": 1.37, "Ti": 1.24, "Zn": -0.44}, "charges_of_unlike_sites_e": {"Zn1": -0.46, "Zn2": -0.35, "Zn3": -0.46, "Zn4": -0.45, "Zn5": -0.45}, "mean_basin_volumes_Å3": {"Hf": 14.8, "Ti": 11.3, "Zn": 16.2}}, "structure": {"cell": {"a": 3.993, "c": 15.712}, "sites": [["Hf", "1a", 0, 0, 0], ["Hf", "2g", 0, 0, 0.2541], ["Ti", "1b", 0, 0, 0.5], ["Zn", "1c", 0.5, 0.5, 0], ["Zn", "1d", 0.5, 0.5, 0.5], ["Zn", "2h", 0.5, 0.5, 0.2531], ["Zn", "4i", 0, 0.5, 0.1269], ["Zn", "4i", 0, 0.5, 0.3809]], "relaxed_in": "r²SCAN", "starting_structure": "a calculated one from the Alexandria database"}, "ground_state": {"method": "r²SCAN", "program": "our DFT code", "energy_above_hull_meV_per_atom": 28, "magnetic_order": "antiferromagnetic"}, "notes_on_the_results": {"notes": ["The remaining notes are on the crystal's structure and ground state.", "Only some starts reach its moments, and DFT often gives such a metal moments that the real one lacks, so this one's may not be real."]}, "run_times": {"this_property": ["Our DFT code, r²SCAN single point with Bader charges (32 atoms, 432 k-points, spin-polarised): 6.2 min on 16 vCPUs (Intel Xeon)."]}}